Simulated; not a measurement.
{"formula": "Zr(SO4)2", "space_group": "Pnma", "property": "Raman spectrum", "method": {"name": "harmonic modes at Γ, from force constants, Born charges and Raman tensors by perturbation theory in r²SCAN, with Placzek's formula for a powder's areas at 532 nm and 300 K, off resonance", "program": "The DFT code, with our own scripts for the modes, their symmetries and their areas", "known_error": "In our tests on 40 insulators, half of 110 measured Raman lines were met within 1.4%, and nine in ten within 7%; the line of largest area was the one that is measured strongest in 8 of 10 crystals (whose spectra we took from memory), and no efficiency was set against a measured one."}, "notes": ["Strongest means of largest area. Widths aren't calculated, and a narrow line may stand taller.", "Only a few kinds of bond are examined in naming a mode's motion, so it may also stretch others.", "The remaining notes are on the crystal's structure and ground state.", "The gap in r²SCAN is typically 20 to 30% too narrow, by our tests."], "caution": "Some of these results are doubtful; see the notes after them.", "structure": {"cell": {"a": 8.628, "b": 5.472, "c": 10.974}, "sites": [["Zr", "4c", 0.2448, 0.25, 0.1038], ["S", "4c", 0.1469, 0.25, 0.4075], ["S", "4c", 0.4989, 0.25, 0.6553], ["O", "4c", 0.0693, 0.25, 0.9675], ["O", "4c", 0.1081, 0.25, 0.747], ["O", "4c", 0.2613, 0.25, 0.3081], ["O", "4c", 0.4879, 0.25, 0.1428], ["O", "8d", 0.1052, 0.5334, 0.1622], ["O", "8d", 0.1672, 0.0297, 0.4825]], "relaxed_in": "r²SCAN", "starting_structure": "a calculated one from the Materials Project"}, "values": {"lines_allowed_by_symmetry": 66, "strongest_line_cm-1": 994, "strongest_line_percent_of_area": 13, "strongest_line_efficiency_1e-9_per_cm_per_sr": 110, "total_efficiency_1e-9_per_cm_per_sr": 830, "lines": [{"frequency_cm-1": 48, "symmetry": "B3g", "area_percent_of_strongest": null, "kinetic_energy_and_motion": "O 88%; turns SO₄ groups"}, {"frequency_cm-1": 63, "symmetry": "B1g", "area_percent_of_strongest": "<1", "kinetic_energy_and_motion": "O 83%; turns SO₄ groups"}, {"frequency_cm-1": 85, "symmetry": "B2g", "area_percent_of_strongest": "<1", "kinetic_energy_and_motion": "O 89%; turns SO₄ groups"}, {"frequency_cm-1": 89, "symmetry": "Ag", "area_percent_of_strongest": 6, "kinetic_energy_and_motion": "O 72%, Zr 20%; turns SO₄ groups"}, {"frequency_cm-1": 97, "symmetry": "B3g", "area_percent_of_strongest": 2, "kinetic_energy_and_motion": "O 98%; turns SO₄ groups"}, {"frequency_cm-1": 111, "symmetry": "B1g", "area_percent_of_strongest": "<1", "kinetic_energy_and_motion": "O 82%, Zr 17%; turns SO₄ groups"}, {"frequency_cm-1": 113, "symmetry": "B3g", "area_percent_of_strongest": "<1", "kinetic_energy_and_motion": "Zr 49%, O 35%, S 16%"}, {"frequency_cm-1": 123, "symmetry": "Ag", "area_percent_of_strongest": 14, "kinetic_energy_and_motion": "O 53%, Zr 28%, S 20%"}, {"frequency_cm-1": 143, "symmetry": "B1g", "area_percent_of_strongest": 2, "kinetic_energy_and_motion": "O 51%, Zr 33%, S 16%"}, {"frequency_cm-1": 149, "symmetry": "Ag", "area_percent_of_strongest": 16, "kinetic_energy_and_motion": "Zr 51%, O 35%"}, {"frequency_cm-1": 164, "symmetry": "B2g", "area_percent_of_strongest": 2, "kinetic_energy_and_motion": "O 62%, S 24%; shifts SO₄ groups"}, {"frequency_cm-1": 177, "symmetry": "B3g", "area_percent_of_strongest": 3, "kinetic_energy_and_motion": "O 89%; turns SO₄ groups"}, {"frequency_cm-1": 187, "symmetry": "Ag", "area_percent_of_strongest": 16, "kinetic_energy_and_motion": "O 73%, S 27%; shifts SO₄ groups"}, {"frequency_cm-1": 190, "symmetry": "B1g", "area_percent_of_strongest": 9, "kinetic_energy_and_motion": "O 91%; turns SO₄ groups"}, {"frequency_cm-1": 197, "symmetry": "B2g", "area_percent_of_strongest": 2, "kinetic_energy_and_motion": "Zr 81%"}, {"frequency_cm-1": 199, "symmetry": "B1g", "area_percent_of_strongest": 6, "kinetic_energy_and_motion": "O 95%; turns SO₄ groups"}, {"frequency_cm-1": 203, "symmetry": "B2g", "area_percent_of_strongest": 2, "kinetic_energy_and_motion": "O 73%"}, {"frequency_cm-1": 213, "symmetry": "B3g", "area_percent_of_strongest": 2, "kinetic_energy_and_motion": "O 96%; turns SO₄ groups"}, {"frequency_cm-1": 225, "symmetry": "B1g", "area_percent_of_strongest": 4, "kinetic_energy_and_motion": "O 78%, Zr 18%; turns SO₄ groups"}, {"frequency_cm-1": 232, "symmetry": "Ag", "area_percent_of_strongest": 10, "kinetic_energy_and_motion": "O 66%, S 20%; shifts SO₄ groups"}, {"frequency_cm-1": 239, "symmetry": "B2g", "area_percent_of_strongest": "<1", "kinetic_energy_and_motion": "O 61%, S 26%; shifts SO₄ groups"}, {"frequency_cm-1": 244, "symmetry": "Ag", "area_percent_of_strongest": 35, "kinetic_energy_and_motion": "O 49%, Zr 43%"}, {"frequency_cm-1": 248, "symmetry": "B3g", "area_percent_of_strongest": 4, "kinetic_energy_and_motion": "O 84%"}, {"frequency_cm-1": 254, "symmetry": "B2g", "area_percent_of_strongest": "<1", "kinetic_energy_and_motion": "O 67%, S 28%; shifts SO₄ groups"}, {"frequency_cm-1": 263, "symmetry": "B3g", "area_percent_of_strongest": 2, "kinetic_energy_and_motion": "O 61%, Zr 32%"}, {"frequency_cm-1": 265, "symmetry": "B1g", "area_percent_of_strongest": "<1", "kinetic_energy_and_motion": "O 70%, Zr 16%; shifts SO₄ groups"}, {"frequency_cm-1": 289, "symmetry": "Ag", "area_percent_of_strongest": 88, "kinetic_energy_and_motion": "O 80%, S 19%"}, {"frequency_cm-1": 289, "symmetry": "B2g", "area_percent_of_strongest": 2, "kinetic_energy_and_motion": "O 82%, S 15%"}, {"frequency_cm-1": 323, "symmetry": "B2g", "area_percent_of_strongest": "<1", "kinetic_energy_and_motion": "Zr 56%, O 39%"}, {"frequency_cm-1": 326, "symmetry": "Ag", "area_percent_of_strongest": 16, "kinetic_energy_and_motion": "O 57%, Zr 37%"}, {"frequency_cm-1": 439, "symmetry": "B2g", "area_percent_of_strongest": 1, "kinetic_energy_and_motion": "O 97%; bends SO₄ groups"}, {"frequency_cm-1": 442, "symmetry": "Ag", "area_percent_of_strongest": 4, "kinetic_energy_and_motion": "O 99%; bends SO₄ groups"}, {"frequency_cm-1": 448, "symmetry": "B3g", "area_percent_of_strongest": 2, "kinetic_energy_and_motion": "O 99%; bends SO₄ groups"}, {"frequency_cm-1": 451, "symmetry": "B1g", "area_percent_of_strongest": 9, "kinetic_energy_and_motion": "O 100%; bends SO₄ groups"}, {"frequency_cm-1": 452, "symmetry": "Ag", "area_percent_of_strongest": 11, "kinetic_energy_and_motion": "O 96%; bends SO₄ groups"}, {"frequency_cm-1": 459, "symmetry": "B2g", "area_percent_of_strongest": "<1", "kinetic_energy_and_motion": "O 94%; bends SO₄ groups"}, {"frequency_cm-1": 474, "symmetry": "B1g", "area_percent_of_strongest": 1, "kinetic_energy_and_motion": "O 99%; bends SO₄ groups"}, {"frequency_cm-1": 477, "symmetry": "B3g", "area_percent_of_strongest": 3, "kinetic_energy_and_motion": "O 100%; bends SO₄ groups"}, {"frequency_cm-1": 580, "symmetry": "Ag", "area_percent_of_strongest": 3, "kinetic_energy_and_motion": "O 72%, S 27%; bends SO₄ groups"}, {"frequency_cm-1": 583, "symmetry": "B2g", "area_percent_of_strongest": 2, "kinetic_energy_and_motion": "O 74%, S 25%; bends SO₄ groups"}, {"frequency_cm-1": 605, "symmetry": "B2g", "area_percent_of_strongest": 1, "kinetic_energy_and_motion": "O 78%, S 22%; bends SO₄ groups"}, {"frequency_cm-1": 606, "symmetry": "Ag", "area_percent_of_strongest": 2, "kinetic_energy_and_motion": "O 76%, S 22%; bends SO₄ groups"}, {"frequency_cm-1": 614, "symmetry": "B1g", "area_percent_of_strongest": "<1", "kinetic_energy_and_motion": "O 66%, S 34%; bends SO₄ groups"}, {"frequency_cm-1": 617, "symmetry": "Ag", "area_percent_of_strongest": 2, "kinetic_energy_and_motion": "O 67%, S 32%; bends SO₄ groups"}, {"frequency_cm-1": 619, "symmetry": "B3g", "area_percent_of_strongest": 4, "kinetic_energy_and_motion": "O 71%, S 29%; bends SO₄ groups"}, {"frequency_cm-1": 630, "symmetry": "B2g", "area_percent_of_strongest": "<1", "kinetic_energy_and_motion": "O 72%, S 27%; bends SO₄ groups"}, {"frequency_cm-1": 636, "symmetry": "B3g", "area_percent_of_strongest": 1, "kinetic_energy_and_motion": "O 62%, S 34%; bends SO₄ groups"}, {"frequency_cm-1": 638, "symmetry": "Ag", "area_percent_of_strongest": 7, "kinetic_energy_and_motion": "O 76%, S 22%; bends SO₄ groups"}, {"frequency_cm-1": 642, "symmetry": "B1g", "area_percent_of_strongest": "<1", "kinetic_energy_and_motion": "O 67%, S 29%; bends SO₄ groups"}, {"frequency_cm-1": 647, "symmetry": "B2g", "area_percent_of_strongest": 2, "kinetic_energy_and_motion": "O 74%, S 23%; bends SO₄ groups"}, {"frequency_cm-1": 993, "symmetry": "B3g", "area_percent_of_strongest": 11, "kinetic_energy_and_motion": "O 62%, S 38%; stretches S–O antisymmetrically"}, {"frequency_cm-1": 994, "symmetry": "B1g", "area_percent_of_strongest": 100, "kinetic_energy_and_motion": "O 62%, S 38%; stretches S–O antisymmetrically"}, {"frequency_cm-1": 1028, "symmetry": "Ag", "area_percent_of_strongest": 61, "kinetic_energy_and_motion": "O 62%, S 38%; stretches S–O antisymmetrically"}, {"frequency_cm-1": 1033, "symmetry": "B2g", "area_percent_of_strongest": 27, "kinetic_energy_and_motion": "O 65%, S 35%; stretches S–O antisymmetrically"}, {"frequency_cm-1": 1049, "symmetry": "Ag", "area_percent_of_strongest": 68, "kinetic_energy_and_motion": "O 59%, S 41%; stretches S–O antisymmetrically"}, {"frequency_cm-1": 1058, "symmetry": "B2g", "area_percent_of_strongest": "<1", "kinetic_energy_and_motion": "O 72%, S 27%; stretches S–O"}, {"frequency_cm-1": 1069, "symmetry": "Ag", "area_percent_of_strongest": 16, "kinetic_energy_and_motion": "O 94%; stretches S–O"}, {"frequency_cm-1": 1075, "symmetry": "B2g", "area_percent_of_strongest": 8, "kinetic_energy_and_motion": "O 82%, S 18%; stretches S–O"}, {"frequency_cm-1": 1083, "symmetry": "B2g", "area_percent_of_strongest": 8, "kinetic_energy_and_motion": "O 86%; stretches S–O"}, {"frequency_cm-1": 1096, "symmetry": "Ag", "area_percent_of_strongest": 17, "kinetic_energy_and_motion": "O 92%; stretches S–O"}, {"frequency_cm-1": 1106, "symmetry": "B3g", "area_percent_of_strongest": 70, "kinetic_energy_and_motion": "O 57%, S 43%; stretches S–O antisymmetrically"}, {"frequency_cm-1": 1108, "symmetry": "B1g", "area_percent_of_strongest": 12, "kinetic_energy_and_motion": "O 57%, S 43%; stretches S–O antisymmetrically"}, {"frequency_cm-1": 1125, "symmetry": "Ag", "area_percent_of_strongest": 21, "kinetic_energy_and_motion": "O 63%, S 37%; stretches S–O antisymmetrically"}, {"frequency_cm-1": 1178, "symmetry": "B2g", "area_percent_of_strongest": 15, "kinetic_energy_and_motion": "O 67%, S 33%; stretches S–O antisymmetrically"}, {"frequency_cm-1": 1309, "symmetry": "Ag", "area_percent_of_strongest": 27, "kinetic_energy_and_motion": "O 57%, S 43%; stretches S–O antisymmetrically"}, {"frequency_cm-1": 1357, "symmetry": "B2g", "area_percent_of_strongest": 7, "kinetic_energy_and_motion": "O 57%, S 43%; stretches S–O antisymmetrically"}], "optical_modes_by_where_symmetry_allows_them": {"Raman": "20Ag + 13B1g + 20B2g + 13B3g", "infrared": "19B1u + 12B2u + 19B3u", "neither Raman nor infrared": "13Au"}, "mean_electronic_permittivity": 3.28}, "ground_state": {"method": "r²SCAN", "program": "dft", "energy_above_hull_meV_per_atom": 0, "magnetic_order": "none"}, "notes_on_the_results": {"notes": ["Its lines under 50 cm⁻¹ aren't counted among the strongest, in the shares or in the efficiencies. They lie close to the laser's own line, and their areas go nearly as the inverse square of an unsure frequency. As calculated, and in percent of the strongest line above 50 cm⁻¹, the area is 2 at 48 cm⁻¹.", "The line at 289 cm⁻¹ is 88% as strong as the strongest, so a small error could make them change places.", "In the vibration at 994 cm⁻¹, with the largest move of an atom taken as 0.1 Å, the first-order changes of length include −0.16 to +0.16 Å for S–O (1.43 to 1.49 Å long, and changing most at 1.49) and −0.09 to +0.09 Å for Zr–O (2.07 to 2.25 Å long, and changing most at 2.07).", "For the three strongest lines above 50 cm⁻¹, the sites with at least 15% of the kinetic energy are: O5 (61%) and S2 (37%) in the B1g line at 994 cm⁻¹; O5 (25%) and O4 (24%) in the Ag line at 289 cm⁻¹; O6 (57%) and S1 (42%) in the B3g line at 1106 cm⁻¹. An element's sites are numbered in the structure's order.", "A separate calculation of its harmonic spectrum, by frozen waves, found no imaginary mode at its own wavevectors."]}, "run_times": {"this_property": ["r²SCAN DFPT Γ-point phonons, permittivity and Born charges with their ground state (44 atoms, 24 k-points, further k-points of its own for the field's response): 2.1 min on 16 vCPUs (AMD EPYC).", "r²SCAN DFPT Raman tensors and χ⁽²⁾ with their ground state (44 atoms, 12 k-points, 24-point k-mesh for the density and further k-points of its own for the field's response): 4.5 min on 16 vCPUs (Intel Xeon).", "Together these used 1.8 vCPU-hours."]}}